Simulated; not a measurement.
{"material": "amorphous SiO₂/largely crystalline HfO₂ with an oxide layer of 75% Zr and 25% P", "family": "dipole layers between amorphous silica and largely crystalline hafnia", "design": {"dopant": "P", "codopant": "Zr", "share": 75}, "added_cations_1e14_per_cm2": {"P": 1.81, "Zr": 5.44}, "method": "Learned potentials made this structure. NEP89 quenched the two films, and PET-MAD relaxed them, and then, with every mass set to 25 u, melted the middle of the stack at 5000 K, held it at 3200 K for 4.5 ps, cooled it to 1400 K in 9 ps and then to 100 K, and relaxed it. r²SCAN at 500 eV (PAW, Γ point, dipole correction) then relaxed it for up to 12 steps, towards 0.12 eV/Å. Atoms tagged 0 stayed where the potentials put them, and those tagged 2 moved as one body. The undoped stacks' and crystalline oxides' values were calculated beforehand in the DFT code, with the same PAW files. A threshold shift is the vacuum step of a blank, which is the same stack with a layer of HfO₂, less this stack's. In trials with P alone, no chain of bonds joined the silica to the hafnia in 3 of 16 cells. The shift of such a cell is that of two separate faces with the oxide between them, and not of a bonded gate stack.", "check_against_measurements": "This method missed its check: for six elements, differences between mean shifts were 0.32 V off, where 0.25 was allowed and predicting no change gives 0.44. That supports a large change's direction, and not its size. The other quantities are unchecked. No measured shift was compared for P. No measured shift was compared for Zr.", "limits": "There is no silicon channel, gate metal or fixed charge, and the layer was put at the interface by hand. The potentials have no explicit long-range electrostatics. PET-MAD's energies favour large dipoles more than r²SCAN's do, so it probably exaggerates differences between layers. The slab's free faces can set its gap. The melt's height is fixed by an assumed volume for each oxide, which the added thickness mostly repeats.", "note": "This is one small glass. Its step scatters from glass to glass by 0.6 to 1.2 V, depending on the layer, so only the mean of many is a prediction. A state's shares are as the DFT code divides it among the atoms, and another division would give other shares.", "zero_of_the_shifts": "The blank only adds HfO₂ to HfO₂, which should shift nothing, yet its vacuum step lies 0.26 ± 0.05 V from that of the stack with no layer, for an unknown cause. So the zero of these shifts is unsure by about that much, and those from the blank were mostly more negative than the measured ones. This layer's mean shift is negative from the blank and positive from the stack with no layer, so the calculation doesn't show which way it moves a threshold.", "threshold_shift_of_all_cells_V": {"mean": -0.114, "standard_error": 0.075, "cells": 125, "mean_from_the_stack_with_no_layer": 0.138}, "r2SCAN": {"vacuum_step_hafnia_less_silica_eV": -1.376, "slab_gap_eV": 3.756, "highest_filled_state_shares": {"O": 0.95, "Si": 0.05, "Hf": 0.0, "Zr": 0.0, "P": 0.0}, "lowest_empty_state_shares": {"O": 0.31, "Si": 0.01, "Hf": 0.05, "Zr": 0.63, "P": 0.0}, "threshold_shift_V": 0.425, "largest_force_left_eV_per_angstrom": 0.114, "dopants": {"P": {"effective_coordination_number": 3.99, "oxygen_bond_angstrom": 1.541, "share_of_its_oxygens_on_Si": 0.12, "share_of_its_oxygens_on_Hf": 0.5}, "Zr": {"effective_coordination_number": 4.81, "oxygen_bond_angstrom": 2.055, "share_of_its_oxygens_on_Si": 0.3, "share_of_its_oxygens_on_Hf": 0.59}}, "Si_O_Si_bridges": 41, "oxygens_on_one_Si": 13, "O_O_bonds": 0}, "structure_from_the_learned_potentials": {"cell_angstrom": [10.5, 10.5, 29.0], "elements": "O O O O Si O O Si O O O Si O O Si O O Si O O O O O O O O O O Si O Si O Si O O Si O Si O O O O Si O Si O O Si O O Si Si Si O O Si O O O O O Si Si O Si Si O Si Si Si O O O O O O O O O O Hf Hf Hf Hf Hf O Hf O O Hf Hf O O O O O O O O Hf O O O Hf Hf O Hf O O Hf Hf O Hf O O Hf O O O O O O Hf O O Hf Hf Hf O O Hf Hf Hf O Hf O O O O O O O O O O O O Zr Zr O O O O O O O P Zr P Zr O O Zr O O O Zr O O", "tags": "0100001010110000100011001011011001110111011010101010100011111110001101102121212122212111221212222211221212211112222121111221121121112222111112211111111111111111111111111", "positions_angstrom": [[1.927, 1.31, 7.468], [7.892, 8.816, 13.807], [3.949, 4.829, 5.697], [0.362, 1.265, 5.347], [1.901, 1.433, 5.835], [4.692, 8.739, 5.213], [9.083, 5.921, 13.21], [2.369, 4.428, 5.827], [0.658, 1.958, 10.012], [0.579, 6.617, 7.27], [2.394, 6.614, 9.762], [6.83, 7.409, 9.895], [9.398, 4.539, 7.048], [5.057, 4.369, 7.897], [8.849, 8.543, 5.892], [2.846, 0.21, 5.32], [0.576, 3.13, 15.462], [0.757, 1.27, 8.584], [10.086, 7.746, 5.171], [2.122, 8.178, 5.692], [9.045, 9.509, 16.238], [1.133, 6.492, 11.738], [7.41, 8.107, 5.26], [7.438, 3.297, 8.273], [5.724, 3.975, 10.439], [5.612, 6.641, 6.506], [5.329, 7.957, 9.413], [6.474, 5.556, 13.893], [5.364, 5.053, 6.466], [0.971, 2.974, 12.397], [6.208, 3.154, 11.771], [6.166, 9.104, 7.331], [8.04, 3.655, 6.796], [1.808, 0.473, 11.669], [0.235, 5.028, 9.397], [9.493, 8.689, 8.937], [9.86, 1.13, 7.78], [2.998, 10.026, 12.122], [6.477, 1.696, 11.129], [0.126, 9.877, 9.058], [2.357, 2.89, 5.273], [2.944, 8.607, 11.358], [10.102, 6.68, 14.283], [6.804, 4.389, 5.985], [0.636, 1.57, 11.662], [1.598, 4.3, 7.282], [4.343, 0.344, 11.845], [5.981, 8.136, 6.023], [6.674, 9.776, 11.685], [1.528, 5.65, 5.072], [5.682, 0.313, 10.952], [9.491, 1.085, 6.192], [6.324, 4.377, 8.991], [8.904, 10.156, 5.741], [3.611, 9.394, 7.519], [0.962, 7.053, 5.753], [5.231, 3.067, 13.069], [3.723, 6.246, 12.29], [10.209, 7.476, 9.741], [5.225, 0.011, 9.409], [6.978, 5.898, 9.208], [6.746, 8.476, 12.625], [7.878, 4.862, 13.486], [8.875, 8.168, 7.466], [4.966, 9.235, 8.41], [0.256, 5.11, 7.786], [6.888, 7.241, 11.543], [0.779, 6.384, 10.125], [3.306, 9.262, 5.919], [2.692, 7.014, 11.336], [7.978, 8.553, 9.642], [8.444, 2.309, 5.972], [2.544, 6.625, 23.866], [0.792, 8.406, 18.117], [2.54, 1.376, 23.869], [0.097, 8.273, 14.123], [6.042, 9.065, 23.925], [9.585, 5.503, 20.236], [4.289, 1.415, 21.915], [7.709, 8.228, 18.014], [9.542, 5.254, 22.395], [4.292, 2.668, 23.499], [0.793, 7.917, 23.496], [2.528, 4.28, 18.467], [7.791, 7.918, 23.496], [6.041, 2.678, 19.517], [0.795, 6.939, 19.746], [9.621, 0.266, 20.181], [7.791, 1.418, 21.914], [0.792, 2.667, 23.497], [0.736, 1.683, 19.776], [2.542, 9.066, 23.928], [2.696, 2.785, 19.843], [0.794, 4.139, 22.108], [0.788, 1.417, 21.913], [2.542, 3.817, 23.926], [9.541, 6.622, 23.867], [7.789, 6.668, 21.912], [2.504, 5.475, 20.271], [2.467, 9.58, 18.577], [6.04, 6.624, 23.866], [9.542, 3.813, 23.92], [0.831, 5.525, 18.251], [2.544, 0.004, 22.4], [9.512, 9.511, 18.419], [6.042, 1.375, 23.869], [6.042, 5.254, 22.396], [5.971, 8.028, 19.826], [9.473, 8.024, 19.827], [7.725, 6.732, 19.721], [6.068, 9.588, 18.614], [7.792, 9.391, 22.109], [6.042, 0.004, 22.399], [9.542, 9.062, 23.92], [6.042, 3.816, 23.923], [7.71, 1.667, 19.836], [4.29, 6.665, 21.91], [7.615, 3.857, 12.247], [2.625, 7.989, 19.862], [0.926, 5.793, 14.455], [6.052, 5.576, 20.311], [4.292, 4.139, 22.109], [4.292, 7.916, 23.497], [2.592, 10.207, 16.588], [6.087, 0.249, 20.341], [7.792, 2.668, 23.497], [4.715, 6.397, 13.995], [1.635, 1.741, 16.432], [4.292, 9.389, 22.11], [2.366, 0.272, 20.234], [4.392, 1.672, 19.867], [4.336, 6.648, 19.754], [9.544, 0.004, 22.397], [0.796, 9.39, 22.11], [2.542, 5.254, 22.396], [7.791, 4.14, 22.108], [3.283, 2.881, 17.009], [2.8, 2.145, 14.602], [9.395, 2.825, 19.767], [4.068, 5.452, 18.206], [8.342, 1.462, 14.977], [9.542, 1.372, 23.869], [0.791, 6.665, 21.912], [8.574, 2.936, 17.057], [6.374, 2.724, 15.84], [0.742, 0.45, 18.148], [3.586, 7.796, 15.48], [1.582, 3.917, 14.045], [9.375, 10.412, 14.168], [8.327, 3.949, 14.793], [7.731, 0.285, 18.373], [2.872, 9.693, 13.688], [5.716, 9.27, 16.381], [9.89, 0.821, 12.428], [5.723, 6.871, 16.089], [3.568, 4.756, 14.688], [4.772, 8.031, 16.448], [1.784, 9.127, 15.115], [7.904, 2.75, 15.706], [4.493, 3.038, 14.991], [9.137, 6.702, 15.615], [4.33, 0.195, 18.517], [9.582, 4.362, 18.392], [4.227, 8.132, 17.896], [5.436, 8.181, 13.504], [0.621, 0.31, 15.055], [7.763, 8.032, 15.956], [0.845, 2.946, 18.081], [8.045, 5.54, 18.171]]}, "structure_after_r2SCAN": {"cell_angstrom": [10.5, 10.5, 29.0], "elements": "O O O O Si O O Si O O O Si O O Si O O Si O O O O O O O O O O Si O Si O Si O O Si O Si O O O O Si O Si O O Si O O Si Si Si O O Si O O O O O Si Si O Si Si O Si Si Si O O O O O O O O O O Hf Hf Hf Hf Hf O Hf O O Hf Hf O O O O O O O O Hf O O O Hf Hf O Hf O O Hf Hf O Hf O O Hf O O O O O O Hf O O Hf Hf Hf O O Hf Hf Hf O Hf O O O O O O O O O O O O Zr Zr O O O O O O O P Zr P Zr O O Zr O O O Zr O O", "tags": "0100001010110000100011001011011001110111011010101010100011111110001101102121212122212111221212222211221212211112222121111221121121112222111112211111111111111111111111111", "positions_angstrom": [[1.927, 1.31, 7.468], [7.927, 8.675, 13.626], [3.949, 4.829, 5.697], [0.362, 1.265, 5.347], [1.901, 1.433, 5.835], [4.692, 8.739, 5.213], [9.322, 5.709, 13.0], [2.369, 4.428, 5.827], [0.658, 2.025, 9.957], [0.579, 6.617, 7.27], [2.422, 6.652, 9.561], [6.857, 7.405, 9.795], [9.398, 4.539, 7.048], [5.057, 4.369, 7.897], [8.849, 8.543, 5.892], [2.846, 0.21, 5.32], [0.644, 3.119, 15.218], [0.757, 1.27, 8.584], [10.086, 7.746, 5.171], [2.122, 8.178, 5.692], [9.092, 9.345, 15.937], [1.307, 6.578, 11.623], [7.41, 8.107, 5.26], [7.438, 3.297, 8.273], [5.774, 4.017, 10.41], [5.612, 6.641, 6.506], [5.338, 7.939, 9.377], [6.703, 5.587, 13.68], [5.364, 5.053, 6.466], [0.982, 2.964, 12.286], [6.308, 3.133, 11.666], [6.166, 9.104, 7.331], [8.04, 3.655, 6.796], [1.86, 0.479, 11.504], [0.247, 5.067, 9.397], [9.506, 8.715, 8.925], [9.86, 1.13, 7.78], [3.034, 10.01, 11.956], [6.521, 1.681, 11.008], [0.142, 9.905, 9.058], [2.357, 2.89, 5.273], [3.111, 8.658, 11.068], [10.232, 6.607, 14.052], [6.804, 4.389, 5.985], [0.665, 1.556, 11.561], [1.598, 4.3, 7.282], [4.378, 0.382, 11.845], [5.981, 8.136, 6.023], [6.672, 9.759, 11.617], [1.528, 5.65, 5.072], [5.691, 0.321, 10.913], [9.491, 1.085, 6.192], [6.347, 4.394, 8.953], [8.904, 10.156, 5.741], [3.611, 9.394, 7.519], [0.962, 7.053, 5.753], [5.35, 3.103, 12.966], [3.888, 6.241, 11.999], [10.226, 7.518, 9.746], [5.199, 0.013, 9.39], [7.016, 5.911, 9.097], [6.748, 8.421, 12.49], [8.038, 4.752, 13.317], [8.875, 8.168, 7.466], [4.966, 9.235, 8.41], [0.256, 5.11, 7.786], [6.92, 7.191, 11.427], [0.838, 6.44, 10.046], [3.306, 9.262, 5.919], [2.843, 7.059, 11.1], [7.983, 8.587, 9.609], [8.444, 2.309, 5.972], [2.608, 6.543, 23.463], [0.896, 8.305, 17.661], [2.604, 1.294, 23.466], [0.087, 8.216, 13.844], [6.106, 8.983, 23.522], [9.65, 5.42, 19.836], [4.353, 1.333, 21.512], [7.761, 8.117, 17.696], [9.607, 5.172, 21.992], [4.356, 2.586, 23.096], [0.857, 7.835, 23.094], [2.579, 4.198, 18.113], [7.855, 7.836, 23.093], [6.118, 2.6, 19.12], [0.865, 6.854, 19.332], [9.68, 0.185, 19.789], [7.855, 1.336, 21.511], [0.856, 2.585, 23.094], [0.797, 1.6, 19.41], [2.607, 8.983, 23.525], [2.765, 2.704, 19.488], [0.858, 4.057, 21.706], [0.852, 1.334, 21.51], [2.606, 3.734, 23.523], [9.605, 6.54, 23.464], [7.853, 6.585, 21.509], [2.566, 5.384, 19.872], [2.555, 9.494, 18.226], [6.104, 6.542, 23.464], [9.606, 3.731, 23.517], [0.894, 5.439, 17.848], [2.608, -0.078, 21.997], [9.589, 9.423, 18.031], [6.106, 1.293, 23.466], [6.106, 5.172, 21.993], [6.023, 7.948, 19.468], [9.577, 7.935, 19.422], [7.785, 6.632, 19.325], [6.14, 9.5, 18.248], [7.856, 9.308, 21.706], [6.106, -0.078, 21.996], [9.607, 8.98, 23.517], [6.107, 3.734, 23.52], [7.793, 1.592, 19.418], [4.354, 6.583, 21.507], [7.765, 3.752, 12.085], [2.668, 7.901, 19.499], [1.134, 5.871, 14.319], [6.116, 5.488, 19.898], [4.356, 4.056, 21.706], [4.356, 7.834, 23.094], [2.7, 10.114, 16.244], [6.162, 0.183, 19.94], [7.856, 2.586, 23.094], [4.851, 6.253, 13.721], [1.664, 1.62, 16.086], [4.356, 9.306, 21.707], [2.437, 0.191, 19.854], [4.47, 1.601, 19.466], [4.403, 6.554, 19.357], [9.608, -0.079, 21.994], [0.86, 9.308, 21.707], [2.606, 5.171, 21.993], [7.856, 4.058, 21.705], [3.371, 2.723, 16.73], [2.83, 2.08, 14.319], [9.478, 2.751, 19.438], [4.122, 5.351, 17.81], [8.387, 1.332, 14.749], [9.606, 1.289, 23.466], [0.855, 6.582, 21.509], [8.59, 2.747, 16.865], [6.409, 2.546, 15.643], [0.815, 0.352, 17.783], [3.632, 7.628, 15.2], [1.677, 3.936, 13.848], [9.422, 10.262, 13.945], [8.363, 3.83, 14.652], [7.805, 0.173, 17.985], [2.799, 9.484, 13.449], [5.763, 9.149, 16.043], [9.923, 0.766, 12.258], [5.784, 6.743, 15.836], [3.676, 4.688, 14.491], [4.826, 7.913, 16.13], [1.802, 8.913, 14.938], [7.933, 2.589, 15.5], [4.522, 2.92, 14.855], [9.253, 6.568, 15.366], [4.4, 0.104, 18.144], [9.656, 4.27, 18.032], [4.28, 8.033, 17.574], [5.444, 8.117, 13.366], [0.661, 0.172, 14.836], [7.808, 7.819, 15.668], [0.909, 2.855, 17.74], [8.118, 5.451, 17.766]]}, "run_times": ["melt and quench of 2 cells with the learned potential PET-MAD, 64 runs (169 atoms): 2,249 to 5,240 s each on 4 vCPUs (AMD EPYC, Intel Xeon).", "r²SCAN relaxation, 126 runs (169 atoms): 118 to 813 s each on 16 vCPUs (AMD EPYC, Intel Xeon).", "HSE06 single point, 3 runs (169 atoms): 500 to 731 s each on 16 vCPUs (AMD EPYC)."]}